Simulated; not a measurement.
{"case": "Bi in place of Si at the interface of Ti₅Si₃(0001) on Si(111)", "method": "The results below are calculated by density functional theory, and not measured. Each follows the name of its functional. The learned potential PET-MAD relaxed 251 starting structures. From its lowest, undistorted sites and displacements of the best, r²SCAN in our DFT code (PAW, 500 eV, Gaussian smearing of 0.1 eV) relaxed 28 to 0.02 eV/Å on a shifted 3×3 k-mesh, and gave the listed sites' values on 6×6. The slab has a dipole correction. Its two ends are held, at the distance that PET-MAD's relaxation or else the clean cell gave, unless r²SCAN's stress across it was over 0.3 GPa and so reset that. HSE06, also in our DFT code, ran on the whole cell at r²SCAN's structures. Its value is its difference from r²SCAN on 4×4, added to r²SCAN's. Taking that on 3×3 instead moves the energies and shifts that are given by up to 0.01 eV. For 5 of HSE06's sites our DFT code warned that a state with a gap or unpaired electrons might lie lower, which wasn't pursued. Band edges are the bulk crystal's in the same functional, placed in the cell by the potential at its atoms. For the lower density, only each region's lowest site, and any undistorted rival of a distorted one, were relaxed again by r²SCAN in a wider cell, with spin where they had it and values on 3×3. The meshes leave a change of under about 0.03 eV between the densities unresolved. A site has spin only where a moment is given. Nothing has spin–orbit coupling.", "check_against_measurements": "This method failed its check against measurements: r²SCAN missed 14 segregation and partition energies at silicides and germanides by 0.46 eV (root mean square), against 0.28 eV for guessing zero, though nearly all of those rest on one study each and about half weren't at equilibrium. Its shifts at the lowest site missed 22 measured changes in the effective barrier, mostly at unknown densities of dopant, by 0.26 eV, against 0.29 eV for guessing no change, and had the right sign for only 11 of the 15 that were 0.1 eV or more. No measurement tested the segregation energy from the semiconductor's interior, which site is lowest, the barriers themselves, or any value in HSE06 or at the lower density.", "numerical_checks": "In 24 cases at contacts, r²SCAN single points in VASP came within 0.08 eV of our DFT code's for one segregation energy each and any shift, and a finer k-mesh moved those by up to 0.04 eV. A longer search found no lower site for that energy but for a form of Se in Si that only a dense sheet can take. A slab thinner by a fifth moved four dopants' energies at one contact by up to 0.07 eV from the semiconductor's interior and 0.13 eV from the metal's.", "limits": "This is one ordered interface at 0 K, with one dopant atom in each cell. It has no steps, dislocations, vacancies, clusters or second phases, which can dominate a real sample, and nothing tests whether so much of the dopant would dissolve.", "interface": "Calculated figures here are r²SCAN's, unless another method is named. Ti₅Si₃ (Mn₅Si₃ type, space group P6_3/mcm, with a = 7.45 and c = 5.11 Å before straining) is laid with its (0001) face on Si(111), and its [1 −1 0 0] direction along the semiconductor's [1 1 −2]. The semiconductor has r²SCAN's own lattice, and the contact is strained to fit it, by +3.4% both along that direction and across it. That leaves it under a mean tension of 7.8 GPa, which a relaxed film lacks. That stress lowers a dopant's energy inside the contact by about 0.24 eV for each 5 Å³ that it adds, and does the opposite for one that shrinks the crystal. This orientation was picked because it fits a small cell, and needn't be the one in which a real film grows. The Si ends in a plane of 3 Si (a whole one has 4). The next plane has 3 Ti and 3 Si, and the one over it 2 Ti and 1 Si. At the interface, 1 Si lies off the contact's own sites, and is counted with it. The bonds from the semiconductor to the contact, up to 1.2 times the sum of the covalent radii, are 12 Si–Ti of 2.56 to 3.01 Å and 3 Si–Si of 2.37 to 2.53 Å. The slab has 29 Å of the semiconductor under 16 Å of the contact. The contact's far face is held on the strained crystal's sites, and is bare. The clean slab is calculated without spin, though r²SCAN would give the contact moments of up to 0.5 μB an atom. Hydrogen closes every bond of the semiconductor's far face. The learned potential PET-MAD searched over where each crystal ends and how the two lie, with single atoms of Ti and Si added or removed, and r²SCAN relaxed 10 of its lowest structures. The lowest of those was taken. Short anneals with that potential then found no lower arrangement of the same atoms. The search may have missed a lower structure, and kept only abrupt ones, so any mixing or further reaction of the two crystals is left out. The structure wasn't compared with a measured one.", "definitions": "The segregation energy is that of the cell with Bi on the lowest site found at the interface, less that with it on the lowest found in one side's interior, both in place of Si. It is negative where the dopant prefers the interface, which reaches from about 4.2 Å under the boundary to 4.1 Å over it. The boundary is the height at which Si, below, meets Ti₅Si₃. The energies in sites count from that lowest site at the interface. Every cell is neutral and has one dopant, so in an interior too the dopants form a sheet. Its carriers can pass to the other side, 1 to 2 nm away, so that reference isn't a bulk crystal's at a set Fermi level. The shift is the doped cell's barrier for electrons less the clean cell's, from the electrostatic potential at the deep atoms of each side, so that it includes any band bending in the first 1 to 2 nm. The barrier for holes changes by as much the other way. A barrier lies between the Fermi level and a band edge of bulk Si, and is negative where the Fermi level is in that band. Bi was also tried in place of Ti or as an interstitial, with DFT only where the potential put that near the lowest. Sites that replace different atoms are compared at the chemical potentials that the crystals Si and Ti₅Si₃ set.", "warnings": ["In r²SCAN the fit leaves Ti₅Si₃ under a mean tension of 7.8 GPa, which can move a misfitting dopant's energy there by tenths of an eV from a relaxed film's.", "Some of these results are doubtful; see the notes after them."], "dopant_density_in_1e14_per_cm2": 1.95, "segregation_energy_eV": {"from the interior of Si": {"r2SCAN": -1.24, "HSE06": -1.27}, "from the interior of Ti₅Si₃": {"r2SCAN": -1.07, "HSE06": -1.04}}, "electron_barrier_shift_eV": {"r2SCAN": -0.22, "HSE06": -0.27}, "lowest_site_at_the_interface": {"relaxed_in": "r2SCAN", "place": "the second atomic layer of Si", "sort": "in place of Si", "height_over_the_boundary_A": -1.6, "neighbours": "3 Si at 2.68 to 2.88 Å and 2 Ti at 2.85 to 2.99 Å", "replaces_atom": 76}, "partition_energy_eV": {"inside Ti₅Si₃ less inside Si": {"r2SCAN": -0.17, "HSE06": -0.23}}, "barriers_eV": {"r2SCAN": {"clean": {"for electrons": 0.5, "for holes": 0.28}, "doped": {"for electrons": 0.28, "for holes": 0.5}}, "HSE06": {"clean": {"for electrons": 0.67, "for holes": 0.49}, "doped": {"for electrons": 0.4, "for holes": 0.76}}}, "at_a_lower_density_in_r2SCAN": {"dopant_density_in_1e14_per_cm2": 0.65, "segregation_energy_eV": {"from the interior of Si": -1.12, "from the interior of Ti₅Si₃": -1.08}, "electron_barrier_shift_eV": -0.07, "neighbours_at_the_interface": "3 Si at 2.66 to 2.89 Å and 2 Ti at 2.84 to 2.96 Å"}, "sites": [{"relaxed_in": "r2SCAN", "place": "the interior of Si", "sort": "in place of Si", "height_over_the_boundary_A": -14.0, "neighbours": "4 Si at 2.62 to 2.65 Å", "replaces_atom": 54, "counts_as_the_interface": false, "energy_eV": {"r2SCAN": 1.24, "HSE06": 1.27}, "raises_the_upper_ends_levels_against_the_lowers_by_eV": {"r2SCAN": 0.57}}, {"relaxed_in": "r2SCAN", "place": "the sixth atomic layer of Si", "sort": "in place of Si", "height_over_the_boundary_A": -7.7, "neighbours": "4 Si at 2.61 to 2.66 Å", "replaces_atom": 58, "counts_as_the_interface": false, "energy_eV": {"r2SCAN": 1.05}, "raises_the_upper_ends_levels_against_the_lowers_by_eV": {"r2SCAN": 0.5}}, {"relaxed_in": "r2SCAN", "place": "the third atomic layer of Si", "sort": "in place of Si", "height_over_the_boundary_A": -3.6, "neighbours": "4 Si at 2.61 to 2.85 Å", "replaces_atom": 74, "counts_as_the_interface": true, "energy_eV": {"r2SCAN": 0.43, "HSE06": 0.42}, "electron_barrier_shift_eV": {"r2SCAN": -0.23, "HSE06": -0.29}}, {"relaxed_in": "r2SCAN", "place": "the second atomic layer of Si", "sort": "in place of Si", "height_over_the_boundary_A": -1.7, "neighbours": "3 Si at 2.62 to 2.72 Å and 1 Ti at 2.88 Å", "replaces_atom": 82, "counts_as_the_interface": true, "energy_eV": {"r2SCAN": 0.09}, "electron_barrier_shift_eV": {"r2SCAN": -0.15}}, {"relaxed_in": "r2SCAN", "place": "the second atomic layer of Si", "sort": "in place of Si", "height_over_the_boundary_A": -1.6, "neighbours": "3 Si at 2.67 to 2.71 Å and 1 Ti at 2.93 Å", "replaces_atom": 75, "counts_as_the_interface": true, "energy_eV": {"r2SCAN": 0.09}, "electron_barrier_shift_eV": {"r2SCAN": -0.18}}, {"relaxed_in": "r2SCAN", "place": "the second atomic layer of Si", "sort": "in place of Si", "height_over_the_boundary_A": -1.6, "neighbours": "3 Si at 2.68 to 2.88 Å and 2 Ti at 2.85 to 2.99 Å", "replaces_atom": 76, "counts_as_the_interface": true, "energy_eV": {"r2SCAN": 0.0, "HSE06": 0.0}, "electron_barrier_shift_eV": {"r2SCAN": -0.22, "HSE06": -0.27}}, {"relaxed_in": "r2SCAN", "place": "the first atomic layer of Si", "sort": "in place of Si", "height_over_the_boundary_A": -1.4, "neighbours": "2 Ti at 2.83 to 2.97 Å and 4 Si at 2.89 to 2.94 Å", "replaces_atom": 79, "largest_move_of_another_atom_A": 0.6, "counts_as_the_interface": true, "energy_eV": {"r2SCAN": 0.02, "HSE06": -0.1}, "electron_barrier_shift_eV": {"r2SCAN": 0.0, "HSE06": -0.02}}, {"relaxed_in": "r2SCAN", "place": "the interior of Ti₅Si₃", "sort": "in place of Ti", "height_over_the_boundary_A": 8.5, "neighbours": "5 Si at 2.85 to 3.13 Å and 10 Ti at 3.13 to 3.28 Å", "replaces_atom": 109, "counts_as_the_interface": false, "energy_eV": {"r2SCAN": 1.17}}, {"relaxed_in": "r2SCAN", "place": "the interior of Ti₅Si₃", "sort": "in place of Si", "height_over_the_boundary_A": 8.5, "neighbours": "9 Ti at 2.76 to 2.92 Å", "replaces_atom": 112, "counts_as_the_interface": false, "energy_eV": {"r2SCAN": 1.07, "HSE06": 1.04}}], "change_in_an_electrons_potential_energy": {"about": "In r²SCAN, with the dopant on that lowest site: the median over the other atoms in slices of 4 Å, against the deep atoms of Si.", "height_over_the_boundary_A": [-29, -26, -22, -18, -14, -10, -6, -2, 2, 6, 10, 14, 16], "eV": [0.0, 0.0, 0.0, 0.0, 0.0, -0.01, -0.02, 0.07, 0.2, 0.22, 0.22, 0.22, 0.22]}, "structures": {"about": "Cartesian positions in Å, both relaxed in r²SCAN. The doped one has the lowest site at the interface, and began from PET-MAD's relaxed structure. Atoms count from 1.", "cell": [[7.6993, 0.0, 0.0], [-3.8496, 6.6678, 0.0], [0.0, 0.0, 60.2608]], "boundary_z": 37.68, "held_atoms": [1, 2, 8, 9, 15, 16, 22, 23, 29, 30, 31, 32, 131, 132, 133, 134, 135, 136, 137, 138], "clean": ["Si -1.913 3.333 7.995", "Si 0.012 4.444 8.754", "Si 0.012 4.442 11.109", "Si 1.936 5.553 11.896", "Si 1.936 5.551 14.253", "Si -3.838 6.663 15.038", "Si -3.838 6.661 17.394", "Si -3.838 6.667 7.996", "Si 1.937 1.110 8.755", "Si 1.937 1.108 11.110", "Si 3.861 2.219 11.897", "Si 3.862 2.217 14.255", "Si -1.913 3.329 15.040", "Si -1.913 3.328 17.397", "Si 1.937 3.333 7.995", "Si 3.862 4.444 8.755", "Si 3.862 4.442 11.110", "Si -1.913 5.553 11.896", "Si -1.913 5.551 14.253", "Si 0.011 6.662 15.040", "Si 0.011 6.661 17.398", "Si 0.012 6.667 7.995", "Si 5.786 1.110 8.755", "Si 5.787 1.108 11.110", "Si 0.012 2.219 11.896", "Si 0.012 2.218 14.253", "Si 1.936 3.329 15.040", "Si 1.936 3.328 17.397", "H -1.914 3.333 6.500", "H -3.838 6.666 6.501", "H 1.938 3.333 6.500", "H 3.862 0.000 6.500", "Si 1.935 1.105 18.182", "Si 1.934 1.103 20.539", "Si 3.861 2.214 21.319", "Si 3.861 2.211 23.674", "Si -1.919 3.324 24.467", "Si -1.922 3.321 26.823", "Si 0.011 4.428 27.583", "Si 0.011 4.418 29.929", "Si 1.910 5.543 30.739", "Si 0.011 4.438 18.187", "Si 0.011 4.437 20.546", "Si 1.938 5.550 21.328", "Si 1.939 5.548 23.686", "Si -3.839 6.658 24.489", "Si -3.838 6.657 26.855", "Si 1.947 1.107 27.620", "Si 1.957 1.110 29.981", "Si 3.867 2.212 30.849", "Si 5.787 1.104 18.181", "Si 5.787 1.103 20.538", "Si 0.010 2.213 21.331", "Si 0.010 2.210 23.690", "Si 1.939 3.323 24.463", "Si 1.942 3.321 26.817", "Si 3.857 4.427 27.634", "Si 3.855 4.422 30.001", "Si -1.897 5.542 30.714", "Si 3.861 4.439 18.181", "Si 3.861 4.437 20.538", "Si -1.916 5.549 21.328", "Si -1.918 5.548 23.686", "Si 0.010 6.658 24.463", "Si 0.010 6.656 26.818", "Si 5.773 1.104 27.618", "Si 5.765 1.103 29.977", "Si 0.007 2.201 30.727", "Si 1.878 5.535 33.091", "Si 3.869 6.615 33.716", "Si 3.847 6.447 36.024", "Si 1.733 1.111 37.039", "Si 3.878 2.238 33.247", "Si -1.846 3.363 33.961", "Si -1.551 3.440 36.352", "Si -0.151 6.390 36.385", "Si -1.858 5.531 33.056", "Si 3.844 -0.011 33.999", "Si 5.790 1.057 36.648", "Si 0.009 2.220 33.074", "Si 1.893 3.337 33.921", "Si 1.706 3.359 36.288", "Si 3.929 4.154 36.874", "Ti 1.299 1.754 39.672", "Ti 5.017 3.960 39.640", "Ti 0.149 4.449 38.188", "Ti 6.133 1.225 41.178", "Ti -0.668 6.205 41.246", "Ti 2.320 4.495 41.277", "Si -1.083 2.188 38.733", "Si -1.732 6.134 38.918", "Si 2.591 3.771 38.798", "Si -0.259 3.547 41.033", "Si -3.319 6.216 41.064", "Si 3.613 2.169 41.117", "Ti 5.141 3.977 42.354", "Ti 1.297 1.763 42.362", "Ti 0.325 4.500 43.645", "Ti 3.242 6.192 43.642", "Ti 4.179 1.201 43.654", "Si -1.043 2.141 43.646", "Si -1.725 6.196 43.679", "Si 2.815 3.572 43.682", "Si 1.278 6.099 39.729", "Ti 3.425 6.341 38.553", "Ti 4.048 1.268 38.544", "Ti 1.293 1.748 44.930", "Ti 5.152 3.966 44.923", "Ti 6.123 1.208 46.183", "Ti -0.643 6.193 46.192", "Ti 2.271 4.511 46.185", "Si -0.207 3.588 46.186", "Si -3.386 6.192 46.185", "Si 3.645 2.132 46.187", "Ti 5.150 3.969 47.450", "Ti 1.301 1.746 49.962", "Ti 1.300 1.747 47.450", "Ti 5.148 3.968 49.965", "Ti 0.331 4.515 48.718", "Ti 3.240 6.194 48.719", "Ti 4.180 1.204 48.721", "Ti 6.120 1.204 51.234", "Ti -0.637 6.191 51.234", "Ti 2.268 4.513 51.234", "Si -1.043 2.136 48.707", "Si -1.713 6.192 48.710", "Si 2.807 3.585 48.707", "Si -0.207 3.579 51.260", "Si -3.384 6.192 51.260", "Si 3.643 2.134 51.262", "Ti 5.151 3.969 52.498", "Ti 1.302 1.746 52.498", "Ti 0.330 4.508 53.761", "Ti 3.246 6.192 53.761", "Ti 4.179 1.207 53.761", "Si -1.043 2.130 53.761", "Si -1.708 6.192 53.761", "Si 2.806 3.586 53.761"], "doped": ["Si -1.913 3.333 7.750", "Si 0.012 4.444 8.509", "Si 0.017 4.450 10.864", "Si 1.942 5.563 11.652", "Si 1.945 5.568 14.009", "Si -3.829 6.680 14.795", "Si -3.825 6.685 17.153", "Si -3.838 6.667 7.750", "Si 1.937 1.110 8.510", "Si 1.942 1.117 10.865", "Si 3.867 2.229 11.653", "Si 3.870 2.234 14.010", "Si -1.904 3.347 14.797", "Si -1.900 3.352 17.155", "Si 1.937 3.333 7.750", "Si 3.862 4.444 8.510", "Si 3.866 4.450 10.865", "Si -1.908 5.563 11.652", "Si -1.904 5.568 14.009", "Si 0.021 6.680 14.795", "Si 0.024 6.685 17.152", "Si 0.012 6.667 7.750", "Si 5.786 1.110 8.510", "Si 5.791 1.117 10.865", "Si 0.017 2.229 11.652", "Si 0.021 2.234 14.010", "Si 1.945 3.347 14.797", "Si 1.949 3.352 17.155", "H -1.914 3.333 6.255", "H -3.838 6.666 6.256", "H 1.938 3.333 6.255", "H 3.862 0.000 6.255", "Si 1.950 1.130 17.939", "Si 1.953 1.135 20.296", "Si 3.878 2.247 21.083", "Si 3.882 2.251 23.440", "Si -1.891 3.364 24.223", "Si -1.887 3.368 26.579", "Si 0.039 4.477 27.368", "Si 0.043 4.474 29.725", "Si 1.972 5.594 30.492", "Si 0.025 4.465 17.942", "Si 0.028 4.471 20.301", "Si 1.954 5.584 21.088", "Si 1.958 5.590 23.447", "Si -3.817 6.705 24.239", "Si -3.814 6.714 26.601", "Si 1.967 1.157 27.389", "Si 1.975 1.167 29.753", "Si 3.892 2.294 30.575", "Si 5.799 1.130 17.938", "Si 5.803 1.135 20.295", "Si 0.028 2.247 21.080", "Si 0.032 2.252 23.436", "Si 1.956 3.364 24.220", "Si 1.960 3.368 26.573", "Si 3.884 4.479 27.349", "Si 3.885 4.480 29.696", "Si -1.893 5.591 30.469", "Si 3.874 4.464 17.942", "Si 3.878 4.470 20.300", "Si -1.898 5.583 21.088", "Si -1.895 5.589 23.447", "Si 0.031 6.700 24.234", "Si 0.034 6.704 26.593", "Si 5.803 1.154 27.386", "Si 5.800 1.162 29.749", "Si 0.034 2.256 30.530", "Si 1.986 5.575 32.847", "Si 3.917 6.692 33.619", "Si 3.906 6.518 35.969", "Si 1.577 1.329 37.170", "Si 3.912 2.384 32.962", "Si -1.814 3.433 33.792", "Si -1.606 3.422 36.220", "Bi -0.219 6.303 36.070", "Si -1.865 5.583 32.811", "Si 3.907 0.097 33.449", "Si 5.875 1.119 36.644", "Si 0.028 2.275 32.889", "Si 1.909 3.393 33.741", "Si 1.758 3.449 36.124", "Si 3.927 4.205 36.820", "Ti 1.318 1.761 39.691", "Ti 5.012 3.956 39.657", "Ti 0.145 4.363 38.132", "Ti 6.126 1.195 41.146", "Ti -0.655 6.181 41.265", "Ti 2.311 4.490 41.268", "Si -1.082 2.205 38.781", "Si -1.698 6.129 38.932", "Si 2.593 3.801 38.776", "Si -0.266 3.518 41.067", "Si -3.318 6.207 41.066", "Si 3.618 2.155 41.132", "Ti 5.133 3.976 42.359", "Ti 1.298 1.744 42.365", "Ti 0.320 4.491 43.654", "Ti 3.231 6.180 43.639", "Ti 4.174 1.186 43.660", "Si -1.049 2.130 43.629", "Si -1.732 6.184 43.689", "Si 2.808 3.558 43.680", "Si 1.266 6.063 39.663", "Ti 3.451 6.368 38.531", "Ti 4.056 1.280 38.533", "Ti 1.283 1.740 44.933", "Ti 5.149 3.952 44.924", "Ti 6.118 1.198 46.182", "Ti -0.647 6.183 46.195", "Ti 2.265 4.502 46.186", "Si -0.212 3.577 46.195", "Si -3.392 6.182 46.181", "Si 3.639 2.122 46.186", "Ti 5.144 3.963 47.451", "Ti 1.298 1.741 49.962", "Ti 1.296 1.737 47.452", "Ti 5.146 3.963 49.966", "Ti 0.329 4.507 48.720", "Ti 3.237 6.189 48.718", "Ti 4.178 1.197 48.721", "Ti 6.119 1.200 51.235", "Ti -0.638 6.188 51.235", "Ti 2.266 4.510 51.234", "Si -1.046 2.131 48.706", "Si -1.715 6.185 48.713", "Si 2.804 3.579 48.708", "Si -0.209 3.576 51.261", "Si -3.385 6.189 51.260", "Si 3.642 2.131 51.261", "Ti 5.151 3.969 52.498", "Ti 1.302 1.746 52.498", "Ti 0.330 4.508 53.761", "Ti 3.246 6.192 53.761", "Ti 4.179 1.207 53.761", "Si -1.043 2.130 53.761", "Si -1.708 6.192 53.761", "Si 2.806 3.586 53.761"]}, "notes_on_the_results": {"warnings": ["In r²SCAN a site in the first atomic layer of Si is only 0.02 eV over the interface's lowest and gives a shift of +0.00 eV, so the shift hangs on which is taken.", "HSE06 puts another of the sites 0.10 eV under r²SCAN's lowest, which the main values keep.", "In r²SCAN a site about halfway to the interior of Si differs from the like site there by −0.18 eV, so that reference depends on its depth or its neighbours."]}, "run_times": ["r²SCAN relaxation in our DFT code, 31 runs (138 to 139 atoms): 163 to 397 s each on 16 vCPUs (AMD EPYC).", "search of the dopant's sites with the learned potential PET-MAD (138 atoms): 454 s on 16 vCPUs (AMD EPYC).", "r²SCAN single point in our DFT code, 25 runs (2 to 138 atoms): 3 to 494 s each on 16 vCPUs (AMD EPYC).", "r²SCAN single point in our DFT code, 2 runs (138 atoms): 2,839 to 5,381 s each on 16 vCPUs (AMD EPYC).", "HSE06 single point in our DFT code, 12 runs (138 atoms): 184 to 487 s each on 32 vCPUs (AMD EPYC).", "r²SCAN relaxation in our DFT code, 4 runs (414 atoms): 566 to 849 s each on 32 vCPUs (AMD EPYC).", "r²SCAN single point in our DFT code, 4 runs (414 atoms): 227 to 768 s each on 32 vCPUs (AMD EPYC).", "r²SCAN band edges of a bulk crystal in our DFT code, 2 runs (2 atoms): 5 s each on 16 vCPUs (AMD EPYC).", "HSE06 band edges of a bulk crystal in our DFT code (2 atoms): 7 s on 16 vCPUs (AMD EPYC)."]}